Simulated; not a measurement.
{"formula": "HfTiS4", "space_group": "P2/m", "property": "one free layer's structure and bands, and the energy to peel it off the crystal", "method": {"name": "r²SCAN+rVV10, with HSE06 for the gap that is marked so", "program": "dft", "known_error": "In our tests its exfoliation energies lay within the wide scatter of measurements for three crystals and 35% under the one measurement for a fourth, the gaps of 11 monolayers were on average a fifth narrower than tunnelling spectra give on a substrate (which itself narrows them), and the ionisation energies of three dichalcogenides were within 0.15 eV of the usual values on a substrate, so that with the narrow gaps their affinities came out 0.4 to 0.6 eV too large, while wide-gap BN's ionisation energy was 1.5 eV too small. Those tests were all without HSE06."}, "notes": ["The layer's other figures leave out spin–orbit coupling.", "The shortest contact between the crystal's layers is S–S.", "The layer was relaxed with about 14 Å of vacuum between its images, keeping its symmetry, and wasn't tested for distortions or unstable vibrations. Its cell is converged to about 0.3% by its stress, with any steps made between relaxations in fixed cells.", "The space group and the ground state are the bulk crystal's, as are the sizes of the errors in the later notes, though their warnings about the method hold for the layer too."], "caution": "Some of these results are doubtful; see the notes after them.", "structure": {"free_layer": {"layer_group_in_its_standard_setting": "p2/m11", "cell": {"a": 3.527, "b": 6.107, "gamma": 90.0}, "columns": ["element", "x", "y", "height_Å"], "atoms": [["Hf", 0.0, 0.0, 0.0], ["Ti", 0.5, 0.5, 0.0], ["S", 0.5, 0.1772, -1.44], ["S", 0.0, 0.6563, -1.401], ["S", 0.0, 0.3437, 1.401], ["S", 0.5, 0.8228, 1.44]], "relaxed_in": "r²SCAN+rVV10"}, "bulk_crystal": {"cell": {"a": 6.107, "b": 3.527, "c": 5.803, "beta": 90.07}, "sites": [["Hf", "1a", 0, 0, 0], ["Ti", "1e", 0.5, 0.5, 0], ["S", "2m", 0.344, 0, 0.2415], ["S", "2n", 0.1769, 0.5, 0.7517]], "relaxed_in": "r²SCAN+rVV10", "starting_structure": "a calculated one from the Alexandria database"}}, "values": {"exfoliation_energy_meV_per_Å2": 19.6, "exfoliation_energy_meV_per_atom": 70, "layer_band_gap_eV": 0.7, "layer_gap_is_direct": true, "layer_valence_top_at": "Γ", "layer_conduction_bottom_at": "Γ", "layer_band_gap_hse06_eV": 1.27, "layer_band_gap_with_spin_orbit_eV": 0.65, "layer_ionisation_energy_eV": 6.4, "layer_electron_affinity_eV": 5.7, "layer_magnetic_order": "none", "layer_thickness_between_outermost_nuclei_Å": 2.88, "layer_strain_when_freed_percent": 0.0, "layer_spacing_in_the_crystal_Å": 5.8, "shortest_contact_between_layers_Å": 3.55}, "ground_state": {"method": "r²SCAN+rVV10", "program": "dft", "energy_above_hull_meV_per_atom": 18, "magnetic_order": "none"}, "notes_on_the_results": {"notes": ["Where the edges lie is less sure than the gap, since other valleys may come close.", "In HSE06, by the DFT code, at the same positions and without spin–orbit coupling, the layer's gap is 1.27 eV, direct or nearly so. The crystal's gap in HSE06 is 1.13 eV.", "In the DFT code's r²SCAN+rVV10, the layer's gap is 0.65 eV with spin–orbit coupling and 0.70 eV without.", "The remaining notes are on the crystal's structure and ground state.", "At its size, the gap in r²SCAN+rVV10 is typically 20 to 40% too narrow, by our tests, and can be under half the real one."]}, "run_times": {"this_property": ["r²SCAN+rVV10 single point, 10 runs (6 atoms): from 7 s to 16 s (both of those: 315 k-points) on 4 vCPUs (AMD EPYC), summing to 1.8 min.", "r²SCAN+rVV10 single point (6 atoms, 315 k-points): 8 s on 16 vCPUs (AMD EPYC).", "r²SCAN+rVV10 relaxation in a fixed cell, 3 runs (6 atoms, 45 k-points, cell with vacuum): from 7 s (2 steps) to 9 s (4 steps) on 16 vCPUs (AMD EPYC), summing to 23 s.", "r²SCAN+rVV10 single point with band energies, 2 runs (6 atoms, 45 k-points, bands at 114 k-points, cell with vacuum): 8 s each on 16 vCPUs (AMD EPYC).", "r²SCAN+rVV10 single point with band energies, 4 runs (6 atoms, 45 k-points, cell with vacuum): from 13 s to 15 s (both of those: bands at 30 k-points) on 4 vCPUs (AMD EPYC), summing to 54 s.", "HSE06 single point with band energies (6 atoms, 70 k-points, bands at 3 k-points): 23 s on 32 vCPUs (AMD EPYC).", "HSE06 single point with band energies (6 atoms, 128 k-points, bands at 5 k-points): 16 s on 16 vCPUs (AMD EPYC).", "r²SCAN+rVV10+SOC single point with band energies (6 atoms, 30 k-points, bands at 12 k-points): 8 s on 16 vCPUs (AMD EPYC).", "Together these used 42 vCPU-minutes."]}}